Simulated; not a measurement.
{"formula": "Cs3ClF2", "space_group": "P-3m1", "property": "relaxed structure and formation energy", "method": {"name": "r²SCAN+rVV10", "program": "dft"}, "notes": ["A learned potential took the relaxation's first steps, and DFT finished it. No distortion of lower symmetry was looked for, except any that an order of spins or orbitals brings, so the crystal may be unstable against one.", "The hull is built from a list of measured and predicted phases of these elements, in the same method. Most of those were relaxed by a learned potential and then loosely by DFT, which in a few left the potential's cell as it was.", "A label such as Cs1 counts that element's sites, in the structure's order.", "The formation energy is relative to bcc Cs, Cl₂ molecules and F₂ molecules.", "Our list of phases has no other structure of this formula, so none was compared.", "The gap of a halide in r²SCAN+rVV10 is typically 25 to 35% too narrow, by our tests."], "values": {"formation_energy_eV_per_atom": -2.694, "energy_above_hull_meV_per_atom": 32, "cohesive_energy_eV_per_atom": 3.6, "band_gap_eV": 5.57, "gap_is_direct": true, "least_direct_gap_eV": 5.57, "density_g_per_cm3": 4.29, "volume_Å3_per_atom": 30.47, "magnetic_order": "none", "dimensions_of_bonding": 3, "is_polar": false, "nearest_neighbours_Å": {"Cs–F": 3.0, "Cs–Cl": 3.39}, "neighbours": {"Cs1": "6 F at 3.01 Å [CsF₆ octahedron, angles 86 to 94°]", "Cs2": "3 F at 3.00 Å and 3 Cl at 3.39 Å [CsF₃Cl₃ octahedron, angles 81 to 94°]", "Cl": "6 Cs at 3.39 Å", "F": "6 Cs (3 at 3.00 and 3 at 3.01 Å)"}, "lowest_mixture_of_other_formulas": [{"formula": "CsF", "space_group": "Fm-3m", "share_of_atoms": 0.667, "formation_energy_eV_per_atom": -2.919, "structure_is_from": "the Materials Project"}, {"formula": "CsCl", "space_group": "Pm-3m", "share_of_atoms": 0.333, "formation_energy_eV_per_atom": -2.341, "structure_is_from": "the Materials Project"}], "energy_above_that_mixture_meV_per_atom": 32}, "structure": {"cell": {"a": 4.384, "c": 10.985}, "sites": [["Cs", "1a", 0, 0, 0], ["Cs", "2d", "1/3", "2/3", 0.2952], ["Cl", "1b", 0, 0, 0.5], ["F", "2d", "1/3", "2/3", 0.8523]], "relaxed_in": "r²SCAN+rVV10", "before_relaxation": {"source": "a calculated one from the Open Quantum Materials Database", "space_group": "P-3m1", "cell": {"a": 4.37, "c": 11.071}, "sites": [["Cs", "1a", 0, 0, 0], ["Cs", "2d", "1/3", "2/3", 0.2988], ["Cl", "1b", 0, 0, 0.5], ["F", "2d", "1/3", "2/3", 0.8495]]}}, "notes_on_the_results": {"notes": ["The relaxed crystal is itself among the listed phases, one from OQMD.", "No moments survive from a start with parallel spins.", "The band gap is direct, at Γ."], "on_the_method": {"known_error": "On compounds with a large volume per atom in our tests, it missed measured formation enthalpies by 0.06 eV per atom and volumes by 1.7% on average. Its competing phases and elements may have used any of our builds. Put on one zero, their energies agreed within 0.13 meV per atom in nine of ten, but about one magnetic run in fifty ended in another state."}}, "run_times": {"relaxation_and_ground_state": ["The learned potential PET-MAD, first guess at the structure, which DFT may not use (6 atoms): 9 s on 4 vCPUs (AMD EPYC).", "r²SCAN+rVV10 single point, 2 runs (6 atoms): 3 s (50 k-points, spin-polarised) and 9 s (243 k-points) on 4 vCPUs.", "r²SCAN+rVV10 relaxation (6 atoms, 50 k-points, 5 steps): 15 s on 4 vCPUs (Intel Xeon).", "r²SCAN+rVV10 single point with band energies, 2 runs (6 atoms, 81 k-points): 7 s (bands at 4 k-points) and 16 s (bands at 57 k-points) on 4 vCPUs (Intel Xeon).", "Together these used 3.9 vCPU-minutes."]}}